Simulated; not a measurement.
{"material": "amorphous SiO₂/largely crystalline HfO₂ with an oxide layer of 75% Ce and 25% Tc", "family": "dipole layers between amorphous silica and largely crystalline hafnia", "design": {"dopant": "Ce", "codopant": "Tc", "share": 25}, "added_cations_1e14_per_cm2": {"Ce": 5.44, "Tc": 1.81}, "method": "Learned potentials made this structure. NEP89 quenched the two films, and PET-MAD relaxed them, and then, with every mass set to 25 u, melted the middle of the stack at 5000 K, held it at 3200 K for 4.5 ps, cooled it to 1400 K in 9 ps and then to 100 K, and relaxed it. r²SCAN at 500 eV (PAW, Γ point, dipole correction) then relaxed it for up to 12 steps, towards 0.12 eV/Å. Atoms tagged 0 stayed where the potentials put them, and those tagged 2 moved as one body. The undoped stacks' and crystalline oxides' values were calculated beforehand in the DFT code, with the same PAW files. A threshold shift is the vacuum step of a blank, which is the same stack with a layer of HfO₂, less this stack's. In trials with Tc alone, no chain of bonds joined the silica to the hafnia in 8 of 11 cells. The shift of such a cell is that of two separate faces with the oxide between them, and not of a bonded gate stack.", "check_against_measurements": "This method missed its check: for six elements, differences between mean shifts were 0.32 V off, where 0.25 was allowed and predicting no change gives 0.44. That supports a large change's direction, and not its size. The other quantities are unchecked. No measured shift was compared for Ce. No measured shift was compared for Tc.", "limits": "There is no silicon channel, gate metal or fixed charge, and the layer was put at the interface by hand. The potentials have no explicit long-range electrostatics. PET-MAD's energies favour large dipoles more than r²SCAN's do, so it probably exaggerates differences between layers. The slab's free faces can set its gap. The melt's height is fixed by an assumed volume for each oxide, which the added thickness mostly repeats.", "note": "This is one small glass. Its step scatters from glass to glass by 0.6 to 1.2 V, depending on the layer, so only the mean of many is a prediction. A state's shares are as the DFT code divides it among the atoms, and another division would give other shares.", "zero_of_the_shifts": "The blank only adds HfO₂ to HfO₂, which should shift nothing, yet its vacuum step lies 0.26 ± 0.05 V from that of the stack with no layer, for an unknown cause. So the zero of these shifts is unsure by about that much, and those from the blank were mostly more negative than the measured ones.", "threshold_shift_of_all_cells_V": {"mean": -0.52, "standard_error": 0.061, "cells": 114, "mean_from_the_stack_with_no_layer": -0.253}, "r2SCAN": {"vacuum_step_hafnia_less_silica_eV": -2.117, "slab_gap_eV": 1.146, "highest_filled_state_shares": {"Si": 0.02, "O": 0.93, "Hf": 0.0, "Ce": 0.04, "Tc": 0.01}, "lowest_empty_state_shares": {"Si": 0.0, "O": 0.43, "Hf": 0.04, "Ce": 0.02, "Tc": 0.51}, "threshold_shift_V": 0.264, "largest_force_left_eV_per_angstrom": 0.275, "dopants": {"Ce": {"effective_coordination_number": 4.8, "oxygen_bond_angstrom": 2.185, "share_of_its_oxygens_on_Si": 0.36, "share_of_its_oxygens_on_Hf": 0.56}, "Tc": {"effective_coordination_number": 4.32, "oxygen_bond_angstrom": 1.748, "share_of_its_oxygens_on_Si": 0.0, "share_of_its_oxygens_on_Hf": 0.67}}, "Si_O_Si_bridges": 43, "oxygens_on_one_Si": 10, "O_O_bonds": 0}, "structure_from_the_learned_potentials": {"cell_angstrom": [10.5, 10.5, 30.0], "elements": "Si Si Si O O O O O Si O O O O O O O O O Si O Si O O O Si O O O O O Si O Si O O Si Si O Si Si Si O O O Si O O O Si O O Si O Si Si O O O O O O O O Si O O O Si Si O Si Si Hf O O Hf Hf O Hf O O O O O O Hf O Hf O Hf Hf O O Hf Hf O O O O Hf O O Hf O O O O Hf Hf Hf O Hf O O O O O Hf O O O O O Hf O Hf Hf O Hf O O O Hf O Hf O O O O O Hf O O O O Ce O O O Ce O Ce O Ce Tc O Ce O O O O O O O O O O Tc O O Ce", "tags": "101000110010010110110100101010110101100011110110011011010001100101011000122122212221121222221212122211121121112211112121112121221111222221211121111111111111111111111111111", "positions_angstrom": [[6.054, 9.286, 10.41], [5.356, 6.507, 5.749], [5.64, 1.394, 9.017], [4.18, 5.397, 5.588], [1.628, 4.806, 5.516], [1.114, 8.47, 7.683], [4.929, 1.83, 10.387], [4.764, 5.855, 12.574], [8.049, 5.33, 5.961], [6.78, 2.412, 8.414], [3.567, 0.327, 16.48], [6.089, 2.103, 5.897], [2.906, 4.525, 7.812], [4.827, 9.566, 11.4], [0.042, 10.028, 5.884], [7.751, 3.737, 11.503], [7.375, 9.001, 11.31], [6.75, 5.894, 5.155], [2.974, 5.579, 9.033], [6.297, 1.324, 12.677], [1.043, 8.726, 6.091], [5.638, 7.96, 9.578], [2.514, 9.02, 5.531], [9.442, 9.755, 8.217], [0.445, 1.932, 9.374], [4.476, 9.098, 7.435], [0.632, 8.95, 10.273], [7.927, 3.803, 6.469], [8.389, 0.811, 14.108], [8.487, 1.21, 6.666], [9.03, 3.801, 10.546], [10.092, 10.4, 12.316], [0.017, 8.71, 8.841], [1.39, 3.224, 9.647], [3.513, 2.834, 5.875], [9.411, 10.115, 13.751], [6.883, 1.377, 14.203], [0.571, 7.324, 5.43], [4.574, 1.642, 6.248], [4.758, 7.742, 8.269], [3.959, 4.759, 11.726], [9.441, 2.374, 9.853], [6.341, 10.467, 9.339], [3.744, 1.076, 12.804], [0.358, 5.767, 5.869], [1.094, 0.885, 10.414], [3.586, 5.1, 16.292], [5.62, 6.753, 7.331], [9.351, 6.058, 8.395], [1.602, 5.716, 9.902], [8.86, 4.891, 9.373], [4.083, 9.208, 5.854], [4.087, 5.046, 10.115], [1.276, 4.387, 10.792], [9.804, 0.37, 7.088], [9.619, 7.406, 9.166], [4.896, 7.964, 5.13], [0.142, 5.61, 7.49], [4.504, 1.344, 7.853], [6.014, 0.456, 15.234], [10.313, 4.31, 11.45], [0.369, 1.413, 7.793], [4.37, 0.25, 5.43], [7.467, 8.123, 12.662], [9.456, 5.36, 5.134], [2.75, 2.496, 14.689], [3.315, 7.041, 8.435], [0.873, 10.096, 11.367], [4.9, 1.826, 12.004], [8.207, 6.273, 7.281], [3.06, 4.377, 6.189], [7.349, 2.369, 6.877], [6.772, 8.193, 19.275], [9.93, 5.364, 24.814], [6.434, 8.171, 24.87], [8.084, 0.096, 20.738], [1.184, 9.322, 24.438], [9.932, 0.114, 24.815], [8.181, 4.071, 24.443], [6.375, 3.916, 21.024], [1.182, 7.852, 23.048], [1.181, 5.327, 22.856], [2.931, 5.364, 24.81], [4.482, 1.089, 19.063], [7.718, 6.58, 12.306], [2.932, 1.488, 23.34], [6.751, 8.901, 17.113], [8.184, 9.321, 24.443], [6.429, 2.921, 24.87], [6.431, 1.485, 23.345], [1.182, 4.072, 24.438], [8.18, 2.6, 23.056], [8.755, 9.029, 19.72], [2.933, 6.738, 23.34], [6.627, 7.61, 15.574], [4.69, 0.077, 22.857], [6.515, 9.132, 21.114], [2.933, 8.174, 24.865], [4.688, 5.328, 22.858], [4.682, 4.071, 24.44], [2.977, 6.519, 21.215], [10.254, 7.915, 17.13], [1.346, 0.02, 20.723], [8.183, 7.851, 23.054], [4.053, 6.134, 18.927], [10.437, 9.966, 14.957], [8.181, 5.324, 22.86], [2.848, 7.779, 19.61], [10.056, 7.594, 19.074], [2.969, 2.583, 19.567], [4.685, 7.852, 23.052], [9.93, 1.485, 23.343], [1.232, 6.435, 19.235], [7.633, 3.967, 18.754], [6.169, 8.279, 13.676], [6.243, 6.553, 20.808], [8.181, 0.075, 22.86], [6.337, 2.432, 19.46], [6.432, 5.362, 24.817], [9.987, 6.553, 21.134], [3.024, 9.274, 20.987], [3.144, 2.887, 17.348], [1.18, 0.077, 22.856], [5.657, 0.229, 17.272], [9.935, 8.173, 24.866], [4.838, 10.239, 20.666], [4.686, 9.322, 24.441], [1.18, 2.6, 23.049], [1.151, 5.085, 20.706], [8.218, 6.697, 18.887], [6.318, 1.267, 21.222], [5.99, 6.327, 17.306], [6.434, 6.735, 23.344], [4.683, 2.602, 23.051], [9.931, 6.736, 23.342], [6.433, 0.112, 24.819], [2.934, 0.114, 24.809], [1.386, 3.812, 19.021], [2.93, 2.924, 24.864], [1.389, 1.244, 19.14], [4.669, 5.097, 20.704], [4.715, 8.686, 19.169], [9.932, 2.923, 24.867], [10.005, 0.806, 21.208], [4.697, 3.651, 19.244], [3.87, 9.457, 13.282], [2.501, 8.888, 14.854], [6.92, 2.975, 14.608], [9.935, 3.934, 20.61], [6.749, 4.854, 12.992], [4.658, 7.557, 15.654], [8.09, 5.188, 20.578], [6.354, 2.086, 17.374], [1.226, 9.178, 16.392], [4.158, 6.442, 17.06], [6.617, 10.421, 19.067], [7.442, 4.016, 16.583], [2.072, 9.528, 12.25], [2.956, 1.292, 21.206], [9.326, 3.371, 16.788], [4.831, 3.454, 12.26], [8.626, 8.669, 13.68], [2.396, 4.37, 11.975], [1.097, 9.012, 19.346], [0.944, 1.39, 16.477], [2.905, 3.99, 21.045], [8.327, 1.668, 19.476], [2.584, 1.784, 16.183], [2.849, 7.676, 17.42], [7.296, 5.781, 15.063], [10.066, 2.654, 18.747]]}, "structure_after_r2SCAN": {"cell_angstrom": [10.5, 10.5, 30.0], "elements": "Si Si Si O O O O O Si O O O O O O O O O Si O Si O O O Si O O O O O Si O Si O O Si Si O Si Si Si O O O Si O O O Si O O Si O Si Si O O O O O O O O Si O O O Si Si O Si Si Hf O O Hf Hf O Hf O O O O O O Hf O Hf O Hf Hf O O Hf Hf O O O O Hf O O Hf O O O O Hf Hf Hf O Hf O O O O O Hf O O O O O Hf O Hf Hf O Hf O O O Hf O Hf O O O O O Hf O O O O Ce O O O Ce O Ce O Ce Tc O Ce O O O O O O O O O O Tc O O Ce", "tags": "101000110010010110110100101010110101100011110110011011010001100101011000122122212221121222221212122211121121112211112121112121221111222221211121111111111111111111111111111", "positions_angstrom": [[6.068, 9.347, 10.357], [5.356, 6.507, 5.749], [5.645, 1.411, 8.998], [4.18, 5.397, 5.588], [1.628, 4.806, 5.516], [1.114, 8.47, 7.683], [5.012, 1.884, 10.394], [4.759, 6.003, 12.518], [8.049, 5.33, 5.961], [6.78, 2.412, 8.414], [4.015, 1.02, 16.623], [6.089, 2.103, 5.897], [2.906, 4.525, 7.812], [4.86, 9.722, 11.336], [0.042, 10.028, 5.884], [7.793, 3.904, 11.568], [7.402, 9.167, 11.279], [6.75, 5.894, 5.155], [2.979, 5.584, 9.014], [6.357, 1.504, 12.75], [1.043, 8.726, 6.091], [5.628, 7.984, 9.598], [2.514, 9.02, 5.531], [9.442, 9.755, 8.217], [0.433, 1.936, 9.376], [4.476, 9.098, 7.435], [0.677, 8.916, 10.263], [7.927, 3.803, 6.469], [8.642, 1.283, 13.894], [8.487, 1.21, 6.666], [9.064, 3.842, 10.586], [10.085, 10.293, 12.28], [0.017, 8.71, 8.841], [1.412, 3.202, 9.663], [3.513, 2.834, 5.875], [9.461, 10.405, 13.754], [7.13, 1.787, 14.153], [0.571, 7.324, 5.43], [4.574, 1.642, 6.248], [4.758, 7.742, 8.269], [4.009, 4.843, 11.683], [9.446, 2.4, 9.904], [6.36, 10.483, 9.256], [3.794, 1.276, 12.785], [0.358, 5.767, 5.869], [1.068, 0.871, 10.408], [3.421, 6.029, 16.382], [5.62, 6.753, 7.331], [9.351, 6.058, 8.395], [1.62, 5.705, 9.9], [8.885, 4.899, 9.391], [4.083, 9.208, 5.854], [4.13, 5.095, 10.079], [1.32, 4.378, 10.792], [9.804, 0.37, 7.088], [9.612, 7.41, 9.166], [4.896, 7.964, 5.13], [0.142, 5.61, 7.49], [4.504, 1.344, 7.853], [6.473, 0.895, 15.347], [10.369, 4.319, 11.473], [0.369, 1.413, 7.793], [4.37, 0.25, 5.43], [7.519, 8.362, 12.66], [9.456, 5.36, 5.134], [3.8, 3.205, 14.687], [3.315, 7.041, 8.435], [0.891, 10.071, 11.342], [4.994, 1.985, 12.002], [8.207, 6.273, 7.281], [3.06, 4.377, 6.189], [7.349, 2.369, 6.877], [7.13, 8.999, 19.39], [10.267, 6.239, 24.822], [6.77, 9.046, 24.878], [8.421, 0.968, 20.756], [1.52, 10.197, 24.447], [10.269, 0.989, 24.824], [8.517, 4.946, 24.451], [6.675, 4.743, 21.013], [1.519, 8.727, 23.056], [1.517, 6.203, 22.864], [3.267, 6.239, 24.818], [4.872, 1.905, 19.127], [7.959, 6.854, 12.338], [3.269, 2.363, 23.348], [6.949, 9.365, 17.176], [8.52, 10.196, 24.451], [6.765, 3.796, 24.879], [6.768, 2.36, 23.353], [1.518, 4.947, 24.446], [8.516, 3.476, 23.065], [9.109, 9.837, 19.851], [3.269, 7.613, 23.348], [6.833, 8.133, 15.534], [5.027, 0.952, 22.866], [6.831, 10.012, 21.172], [3.269, 9.049, 24.874], [5.024, 6.203, 22.866], [5.019, 4.947, 24.448], [3.336, 7.373, 21.224], [10.556, 8.664, 17.263], [1.672, 0.884, 20.734], [8.519, 8.726, 23.062], [4.38, 6.99, 18.913], [10.458, 10.311, 14.977], [8.518, 6.2, 22.868], [3.184, 8.655, 19.647], [10.379, 8.395, 19.212], [3.314, 3.412, 19.535], [5.021, 8.727, 23.06], [10.266, 2.361, 23.351], [1.6, 7.273, 19.277], [7.88, 4.819, 18.633], [6.153, 8.383, 13.574], [6.562, 7.399, 20.833], [8.518, 0.951, 22.868], [6.634, 3.254, 19.414], [6.768, 6.237, 24.825], [10.328, 7.374, 21.156], [3.34, 10.128, 21.032], [3.419, 3.618, 17.329], [1.517, 0.952, 22.864], [6.034, 0.814, 17.333], [10.272, 9.048, 24.874], [5.151, 11.086, 20.737], [5.022, 10.197, 24.449], [1.516, 3.476, 23.057], [1.508, 5.915, 20.729], [8.529, 7.512, 18.974], [6.641, 2.117, 21.206], [6.07, 6.758, 17.057], [6.77, 7.61, 23.352], [5.019, 3.478, 23.059], [10.268, 7.612, 23.35], [6.769, 0.987, 24.827], [3.27, 0.99, 24.817], [1.74, 4.641, 19.047], [3.266, 3.799, 24.872], [1.73, 2.032, 19.065], [4.989, 5.925, 20.719], [5.059, 9.577, 19.2], [10.269, 3.798, 24.876], [10.351, 1.703, 21.188], [5.009, 4.505, 19.206], [3.928, 9.657, 13.223], [2.705, 9.727, 15.005], [7.142, 3.399, 14.508], [10.283, 4.786, 20.6], [6.801, 5.192, 12.934], [4.807, 8.302, 15.628], [8.404, 5.955, 20.579], [6.651, 2.762, 17.349], [1.384, 10.014, 16.479], [4.313, 7.262, 17.059], [7.106, 11.178, 19.023], [7.764, 4.536, 16.485], [2.09, 9.563, 12.259], [3.262, 2.156, 21.2], [9.692, 3.916, 16.807], [4.977, 3.618, 12.193], [8.439, 9.071, 13.874], [2.469, 4.386, 11.956], [1.4, 9.835, 19.426], [1.537, 2.082, 15.955], [3.261, 4.82, 21.048], [8.624, 2.588, 19.541], [3.195, 2.492, 16.069], [3.122, 8.584, 17.47], [7.487, 6.282, 15.035], [10.43, 3.464, 18.777]]}, "run_times": ["melt and quench of 2 cells with the learned potential PET-MAD, 64 runs (171 atoms): 2,659 to 7,281 s each on 4 vCPUs (AMD EPYC, Intel Xeon).", "r²SCAN relaxation, 127 runs (171 atoms): 703 to 15,956 s each on 16 vCPUs (AMD EPYC, Intel Xeon).", "HSE06 single point, 4 runs (171 atoms): 905 to 3,491 s each on 16 vCPUs (AMD EPYC, Intel Xeon).", "r²SCAN relaxation, with no result as it passed its time limit: 21,604 s on 16 vCPUs (AMD EPYC)."]}